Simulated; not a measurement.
{"formula": "Fe5Zn2Ga", "space_group": "I4/mmm", "property": "plasma frequency and Fermi velocity", "method": {"name": "r²SCAN", "program": "The DFT code and BoltzTraP2 26.3.1", "known_error": "In our tests on 28 metals, its plasma frequencies missed the measured ones by 13% in the median and were mostly too high, most of all in the magnets Fe and FeSn, at 1.7 and 2.6 times the measured."}, "notes": ["BoltzTraP2 interpolated the bands from 525 irreducible k-points. The sums over the Fermi surface are at 300 K, without spin–orbit coupling. The plasma frequency is Drude's, unscreened. All electrons are taken to have one mean free path λ, which isn't calculated. Correlations that make electrons heavier are left out.", "These are the figures of the magnetic order that is given, and can change much with that order.", "The remaining notes are on the crystal's structure and ground state.", "r²SCAN puts the magnetic metals Cr, Fe and Co too low in energy beside many of their compounds, so one that has been made can seem unstable, most of all where that element is among its competing phases.", "r²SCAN can give a metal moments that are too large, or that the real one lacks, and can choose the wrong order."], "structure": {"cell": {"a": 3.582, "c": 15.426}, "sites": [["Fe", "2a", 0, 0, 0], ["Fe", "8g", 0, 0.5, 0.1242], ["Zn", "4e", 0, 0, 0.2476], ["Ga", "2b", 0, 0, 0.5]], "relaxed_in": "r²SCAN", "starting_structure": "a calculated one from the Alexandria database"}, "values": {"plasma_frequency_eV": 4.83, "rms_fermi_velocity_1e5_m_per_s": 5.11, "resistivity_times_mean_free_path_1e-16_ohm_m2": 13.4, "lowest_plasma_frequency_eV": 4.82, "highest_plasma_frequency_eV": 4.84, "resistivity_times_mean_free_path_along_best_axis_1e-16_ohm_m2": 13.3, "resistivity_times_mean_free_path_along_worst_axis_1e-16_ohm_m2": 13.5, "spin_polarisation_of_current_percent": 56}, "ground_state": {"method": "r²SCAN", "program": "dft", "energy_above_hull_meV_per_atom": 21, "magnetic_order": "ferromagnetic"}, "notes_on_the_results": {"notes": ["The plasma frequency is 4.82 eV in the ab plane and 4.84 along c, with a root mean square of 4.83.", "The resistivity times λ is 13.3 × 10⁻¹⁶ Ω m² in the ab plane and 13.5 along c, with a harmonic mean of 13.4.", "The mean plasma frequency is 4.27 eV for the majority spin and 2.26 eV for the minority spin, which add in squares. In these sums the two spins have 0.11 and 0.32 states per eV and atom, with root-mean-square velocities of 9.04 and 2.76 × 10⁵ m/s. With one relaxation time, the current's spin polarisation is 56%, in favour of the majority spin."]}, "run_times": {"this_property": ["r²SCAN single point with band energies, 5 runs (8 atoms, 1,125 k-points, spin-polarised): from 12 s (bands at 87 k-points) to 24 s (bands at 320 k-points) on 16 vCPUs (AMD EPYC), summing to 95 s.", "BoltzTraP2, band interpolation and Boltzmann transport, 3 runs (8 atoms, 12 bands): from 20 s (525 irreducible k-points) to 25 s (180 irreducible k-points) on 4 vCPUs (AMD EPYC), summing to 66 s.", "Together these used 30 vCPU-minutes."]}}